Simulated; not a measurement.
{"formula": "FeAs2O7", "space_group": "C2", "property": "Bader charges", "method": {"name": "r²SCAN+U (U = 2.5 eV on Fe), with Bader's analysis of the density", "program": "our DFT code", "known_error": "In our tests on over 100 crystals, our DFT code's and VASP's mean charges of an element differed by 0.01 e in the median, and by about 0.3 e at most, in perchlorates, where our DFT code's match a calculation with all the electrons."}, "notes": ["Sites are numbered by element in the order of the structure's list, and are given only where an element's atoms differ by 0.05 e or more.", "A Bader charge is not an oxidation state: in a salt it's usually smaller, and in an alloy it also counts how the atoms share the space.", "Our own script averages the atoms' charges, and gives any maximum of the density on a bond between two like atoms of a non-metal or metalloid to those atoms.", "Electrons between the atoms, as in an electride, count as an atom's unless the density has a maximum there.", "The remaining notes are on the crystal's structure and ground state.", "r²SCAN+U can choose the wrong magnetic order, or give one to a crystal that really has none."], "caution": "The crystal's structure or ground state is in some doubt; see the notes after the results.", "structure": {"cell": {"a": 6.651, "b": 8.015, "c": 4.711, "beta": 102.81}, "sites": [["Fe", "2a", 0, 0, 0], ["As", "4c", 0.2106, 0.3533, 0.4066], ["O", "2b", 0, 0.4515, 0.5], ["O", "4c", 0.1114, 0.8259, 0.2823], ["O", "4c", 0.1405, 0.1638, 0.2783], ["O", "4c", 0.2426, 0.9906, 0.8434]], "relaxed_in": "r²SCAN+U (U = 2.5 eV on Fe)", "starting_structure": "a calculated one from the Alexandria database"}, "values": {"mean_charges_e": {"Fe": 2.08, "As": 2.86, "O": -1.11}, "charges_of_unlike_sites_e": {"O1": -1.17, "O2": -1.09, "O3": -1.17, "O4": -1.05}, "mean_basin_volumes_Å3": {"Fe": 6.9, "As": 7.4, "O": 14.4}}, "ground_state": {"method": "r²SCAN+U", "program": "our DFT code", "energy_above_hull_meV_per_atom": 119, "magnetic_order": "ferromagnetic"}, "notes_on_the_results": {"notes": ["The remaining notes are on the crystal's structure and ground state.", "The crystal comes out as a metal with its U, which suits insulators: a U favours moments, and an order of charges or orbitals that would open a gap can be missed."]}, "run_times": {"this_property": ["Our DFT code, r²SCAN+U single point with Bader charges (10 atoms, 768 k-points, spin-polarised): 49 s on 16 vCPUs (AMD EPYC)."]}}